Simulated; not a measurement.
{"material": "amorphous SiO₂/largely crystalline HfO₂ with an oxide layer of Ga, at 3.6×10¹⁴ cations/cm²", "family": "thinner and thicker dipole layers between amorphous silica and largely crystalline hafnia", "design": {"dopant": "Ga", "codopant": null, "share": 50, "cations": 4}, "added_cations_1e14_per_cm2": {"Ga": 3.63}, "method": "Learned potentials made this structure. NEP89 quenched the two films, and PET-MAD relaxed them, and then, with every mass set to 25 u, melted the middle of the stack at 5000 K, held it at 3200 K for 4.5 ps, cooled it to 1400 K in 9 ps and then to 100 K, and relaxed it. r²SCAN at 500 eV (PAW, Γ point, dipole correction) then relaxed it for up to 12 steps, towards 0.12 eV/Å. Atoms tagged 0 stayed where the potentials put them, and those tagged 2 moved as one body. The undoped stacks' and crystalline oxides' values were calculated beforehand in the DFT code, with the same PAW files. A threshold shift is the vacuum step of a blank, which is the same stack with a layer of HfO₂, less this stack's. The blank's layer has as many cations as this one. What HSE06 adds to the blank is taken from a blank with eight. No cell was tested for whether bonds still join the silica to the hafnia.", "check_against_measurements": "At this dose the method failed its check. With La, Al and Y, mean shifts from the blank were 0.165 V off, where predicting no shift gives 0.166, though the three came out in the measured order. From the stack with no layer, which wasn't the check's zero, they were 0.05 V off. The measured values were interpolated or scaled from other doses, and the other elements and quantities are unchecked at this one. No measured shift was compared for Ga.", "limits": "There is no silicon channel, gate metal or fixed charge, and the layer was put at the interface by hand. The potentials have no explicit long-range electrostatics. PET-MAD's energies favour large dipoles more than r²SCAN's do, so it probably exaggerates differences between layers. The slab's free faces can set its gap. The melt's height is fixed by an assumed volume for each oxide, which the added thickness mostly repeats.", "note": "This is one small glass. Its step scatters from glass to glass by 0.6 to 1.2 V, depending on the layer, so only the mean of many is a prediction. A state's shares are as the DFT code divides it among the atoms, and another division would give other shares.", "zero_of_the_shifts": "The blank only adds HfO₂ to HfO₂, which should shift nothing, yet its vacuum step lies 0.21 ± 0.05 V from that of the stack with no layer, for an unknown cause. So the zero of these shifts is unsure by about that much, and those from the blank were mostly more negative than the measured ones.", "threshold_shift_of_all_cells_V": {"mean": 0.1, "standard_error": 0.074, "cells": 126, "mean_from_the_stack_with_no_layer": 0.311}, "r2SCAN": {"vacuum_step_hafnia_less_silica_eV": -1.055, "slab_gap_eV": 4.163, "highest_filled_state_shares": {"O": 0.96, "Si": 0.0, "Hf": 0.04, "Ga": 0.0}, "lowest_empty_state_shares": {"O": 0.56, "Si": 0.04, "Hf": 0.27, "Ga": 0.13}, "threshold_shift_V": 0.764, "largest_force_left_eV_per_angstrom": 0.092, "dopants": {"Ga": {"effective_coordination_number": 4.09, "oxygen_bond_angstrom": 1.871, "share_of_its_oxygens_on_Si": 0.53, "share_of_its_oxygens_on_Hf": 0.6}}, "Si_O_Si_bridges": 42, "oxygens_on_one_Si": 12, "O_O_bonds": 0}, "structure_from_the_learned_potentials": {"cell_angstrom": [10.5, 10.5, 27.0], "elements": "O O O O Si O O Si O Si O Si O O O O O Si Si O O Si Si Si O Si O O O Si O O O Si Si O O O Si O Si O O Si O Si O O Si O O O O O Si O O O O O O Si O Si Si O O O Si O O Si O O Hf O O O O O Hf O Hf Hf O O O Hf Hf O Hf Hf O O Hf Hf O O O O O O O O O Hf O O Hf Hf O O O O O O O Hf O O O Hf Hf Hf O Hf Hf O O O Hf O O O Hf O O O Hf O Hf O Hf O Ga O O Ga O Ga O O O Ga", "tags": "1110101011001110101010100111111101010000011100000000000110011100111100011122121222121121222221111111221212212122121121211121112222122112211121221111111111", "positions_angstrom": [[10.331, 6.275, 11.138], [5.174, 6.607, 9.926], [10.004, 2.579, 11.809], [5.884, 2.443, 5.331], [0.963, 1.934, 11.293], [0.564, 1.267, 5.246], [2.001, 3.607, 16.177], [8.22, 1.629, 8.131], [8.93, 5.948, 8.887], [3.3, 3.454, 10.271], [4.979, 0.571, 7.097], [3.121, 4.092, 7.514], [6.94, 9.598, 11.644], [0.799, 9.057, 9.734], [9.552, 9.38, 11.547], [8.508, 2.124, 5.092], [7.915, 8.138, 9.687], [9.2, 8.319, 5.709], [1.59, 7.97, 8.815], [8.0, 7.351, 5.103], [5.526, 0.49, 9.923], [5.835, 0.018, 8.35], [8.142, 8.602, 11.255], [1.862, 1.843, 8.609], [3.276, 1.653, 5.463], [4.54, 7.709, 8.888], [8.469, 2.071, 9.654], [3.164, 4.614, 9.084], [10.298, 4.075, 9.721], [10.321, 5.704, 9.662], [5.957, 5.779, 12.388], [1.056, 6.432, 8.919], [7.012, 6.582, 7.38], [4.857, 5.672, 11.236], [3.934, 6.487, 6.001], [3.084, 8.134, 9.45], [9.583, 1.3, 7.328], [5.411, 6.386, 5.307], [4.66, 1.943, 6.281], [0.157, 7.94, 5.059], [6.974, 6.236, 5.778], [1.201, 0.411, 11.814], [3.247, 2.019, 9.479], [9.125, 3.267, 10.524], [1.915, 0.639, 7.517], [9.534, 1.0, 5.725], [1.792, 3.168, 7.646], [2.84, 7.321, 5.142], [8.152, 7.243, 8.34], [7.395, 0.229, 7.943], [2.162, 9.77, 5.256], [4.149, 7.168, 7.443], [7.429, 4.682, 5.46], [3.195, 5.057, 6.226], [1.643, 8.293, 5.639], [7.975, 4.173, 11.13], [4.592, 4.058, 11.026], [9.048, 9.944, 5.457], [7.467, 2.858, 7.373], [1.231, 5.303, 13.621], [2.117, 3.107, 11.394], [5.498, 10.362, 11.483], [4.41, 3.12, 7.37], [1.981, 0.748, 5.872], [2.329, 2.808, 14.868], [0.706, 1.645, 9.695], [5.545, 8.919, 8.525], [0.944, 2.471, 14.083], [7.337, 3.072, 5.765], [9.196, 7.953, 7.311], [1.437, 8.235, 7.236], [0.658, 9.433, 11.315], [3.22, 1.427, 14.983], [0.184, 7.766, 14.631], [2.199, 0.568, 21.513], [0.446, 6.967, 21.937], [5.825, 8.351, 16.283], [2.202, 9.815, 19.929], [3.864, 3.652, 18.299], [5.7, 9.822, 19.925], [9.198, 0.569, 21.511], [5.699, 7.295, 20.126], [9.431, 10.097, 17.903], [5.699, 0.572, 21.509], [7.471, 3.24, 18.151], [0.55, 0.648, 17.591], [5.699, 2.045, 20.119], [7.505, 2.078, 16.26], [7.45, 8.409, 20.409], [7.45, 4.526, 21.882], [5.699, 5.821, 21.514], [0.45, 3.154, 20.411], [3.95, 4.526, 21.885], [0.448, 3.816, 18.336], [7.631, 7.471, 16.817], [9.615, 3.243, 14.111], [7.407, 8.609, 18.35], [7.262, 5.738, 17.715], [9.157, 8.796, 16.429], [4.771, 5.761, 16.629], [0.449, 4.524, 21.882], [9.2, 7.29, 20.116], [2.24, 8.879, 16.304], [7.452, 6.969, 21.936], [4.037, 0.578, 17.763], [7.45, 3.159, 20.408], [2.199, 7.287, 20.123], [0.472, 8.636, 18.321], [3.948, 8.407, 20.413], [9.154, 4.543, 17.796], [7.449, 9.776, 21.884], [0.448, 9.774, 21.879], [7.652, 0.569, 17.611], [2.199, 2.037, 20.121], [5.325, 1.027, 12.627], [4.026, 8.545, 18.212], [3.947, 6.967, 21.941], [5.628, 4.376, 17.67], [9.2, 2.04, 20.121], [9.18, 3.41, 16.103], [9.552, 6.261, 16.878], [3.82, 7.436, 16.437], [3.948, 3.158, 20.411], [5.686, 10.002, 17.611], [8.1, 2.02, 14.317], [2.297, 10.16, 17.845], [2.199, 5.818, 21.514], [5.698, 4.573, 19.927], [3.948, 1.717, 21.937], [3.95, 9.776, 21.886], [10.438, 6.638, 13.089], [7.448, 1.719, 21.934], [9.197, 9.818, 19.926], [8.995, 5.122, 13.575], [5.026, 1.851, 14.419], [9.2, 4.567, 19.925], [0.449, 1.716, 21.94], [2.117, 6.278, 17.087], [0.569, 7.582, 16.512], [8.274, 7.346, 12.301], [9.199, 5.82, 21.508], [5.905, 3.236, 15.914], [0.45, 8.404, 20.408], [2.201, 4.566, 19.93], [3.033, 5.427, 13.663], [3.546, 3.684, 14.032], [3.464, 6.23, 11.94], [7.728, 5.571, 12.248], [4.34, 9.241, 11.775], [2.176, 4.438, 17.801], [3.476, 7.18, 14.317], [1.444, 8.318, 12.248], [5.948, 0.661, 15.725], [3.273, 8.056, 12.6]]}, "structure_after_r2SCAN": {"cell_angstrom": [10.5, 10.5, 27.0], "elements": "O O O O Si O O Si O Si O Si O O O O O Si Si O O Si Si Si O Si O O O Si O O O Si Si O O O Si O Si O O Si O Si O O Si O O O O O Si O O O O O O Si O Si Si O O O Si O O Si O O Hf O O O O O Hf O Hf Hf O O O Hf Hf O Hf Hf O O Hf Hf O O O O O O O O O Hf O O Hf Hf O O O O O O O Hf O O O Hf Hf Hf O Hf Hf O O O Hf O O O Hf O O O Hf O Hf O Hf O Ga O O Ga O Ga O O O Ga", "tags": "1110101011001110101010100111111101010000011100000000000110011100111100011122121222121121222221111111221212212122121121211121112222122112211121221111111111", "positions_angstrom": [[10.266, 6.276, 11.092], [5.216, 6.615, 9.891], [10.013, 2.648, 11.765], [5.884, 2.443, 5.331], [0.97, 1.992, 11.284], [0.564, 1.267, 5.246], [2.065, 3.978, 15.937], [8.22, 1.629, 8.131], [8.911, 5.942, 8.87], [3.303, 3.49, 10.251], [4.979, 0.571, 7.097], [3.121, 4.092, 7.514], [6.961, 9.747, 11.577], [0.804, 9.154, 9.633], [9.56, 9.464, 11.447], [8.508, 2.124, 5.092], [7.903, 8.181, 9.649], [9.2, 8.319, 5.709], [1.587, 7.993, 8.808], [8.0, 7.351, 5.103], [5.538, 0.601, 9.859], [5.835, 0.018, 8.35], [8.13, 8.717, 11.188], [1.862, 1.843, 8.609], [3.276, 1.653, 5.463], [4.537, 7.71, 8.885], [8.464, 2.073, 9.654], [3.161, 4.644, 9.065], [10.291, 4.08, 9.656], [10.31, 5.704, 9.622], [5.977, 5.809, 12.35], [1.049, 6.459, 8.92], [7.012, 6.582, 7.38], [4.872, 5.697, 11.205], [3.934, 6.487, 6.001], [3.08, 8.118, 9.465], [9.583, 1.3, 7.328], [5.411, 6.386, 5.307], [4.66, 1.943, 6.281], [0.157, 7.94, 5.059], [6.974, 6.236, 5.778], [1.214, 0.466, 11.793], [3.245, 2.043, 9.48], [9.117, 3.297, 10.484], [1.915, 0.639, 7.517], [9.534, 1.0, 5.725], [1.792, 3.168, 7.646], [2.84, 7.321, 5.142], [8.152, 7.243, 8.34], [7.395, 0.229, 7.943], [2.162, 9.77, 5.256], [4.149, 7.168, 7.443], [7.429, 4.682, 5.46], [3.195, 5.057, 6.226], [1.643, 8.293, 5.639], [7.992, 4.225, 11.101], [4.605, 4.086, 10.993], [9.048, 9.944, 5.457], [7.467, 2.858, 7.373], [1.216, 5.513, 13.589], [2.11, 3.175, 11.358], [5.525, 10.52, 11.418], [4.41, 3.12, 7.37], [1.981, 0.748, 5.872], [2.381, 3.051, 14.712], [0.704, 1.663, 9.692], [5.522, 8.937, 8.55], [1.027, 2.626, 13.932], [7.337, 3.072, 5.765], [9.196, 7.953, 7.311], [1.437, 8.235, 7.236], [0.658, 9.527, 11.212], [3.297, 1.701, 14.888], [0.184, 8.149, 14.349], [2.256, 1.1, 21.21], [0.504, 7.499, 21.634], [5.855, 8.802, 16.01], [2.26, 10.347, 19.626], [3.918, 4.147, 18.003], [5.757, 10.354, 19.622], [9.255, 1.101, 21.208], [5.757, 7.827, 19.823], [9.504, 10.579, 17.593], [5.756, 1.104, 21.206], [7.506, 3.74, 17.879], [0.613, 1.133, 17.252], [5.756, 2.577, 19.816], [7.545, 2.524, 16.053], [7.507, 8.941, 20.106], [7.507, 5.058, 21.579], [5.756, 6.353, 21.211], [0.508, 3.686, 20.108], [4.008, 5.058, 21.582], [0.498, 4.318, 18.039], [7.682, 7.955, 16.494], [9.728, 3.486, 13.966], [7.472, 9.078, 18.039], [7.304, 6.215, 17.356], [9.223, 9.28, 16.122], [4.793, 6.19, 16.302], [0.506, 5.056, 21.579], [9.257, 7.822, 19.813], [2.304, 9.323, 15.994], [7.51, 7.501, 21.633], [4.098, 1.053, 17.532], [7.507, 3.691, 20.105], [2.256, 7.819, 19.82], [0.536, 9.141, 18.017], [4.005, 8.939, 20.11], [9.199, 5.029, 17.507], [7.507, 10.308, 21.581], [0.505, 10.306, 21.576], [7.716, 1.045, 17.401], [2.256, 2.569, 19.818], [5.359, 1.228, 12.503], [4.064, 9.03, 17.928], [4.004, 7.499, 21.638], [5.677, 4.852, 17.364], [9.258, 2.572, 19.818], [9.262, 3.774, 15.909], [9.614, 6.736, 16.601], [3.872, 7.887, 16.176], [4.006, 3.69, 20.108], [5.733, 10.459, 17.361], [8.194, 2.31, 14.15], [2.36, 10.64, 17.524], [2.256, 6.35, 21.211], [5.756, 5.105, 19.624], [4.006, 2.249, 21.634], [4.008, 10.308, 21.583], [10.43, 6.829, 12.981], [7.505, 2.251, 21.631], [9.254, 10.35, 19.623], [9.011, 5.331, 13.499], [5.057, 2.203, 14.224], [9.257, 5.099, 19.622], [0.506, 2.248, 21.637], [2.156, 6.734, 16.806], [0.62, 8.061, 16.222], [8.233, 7.474, 12.24], [9.256, 6.352, 21.205], [5.946, 3.66, 15.631], [0.507, 8.936, 20.105], [2.259, 5.098, 19.626], [3.022, 5.664, 13.627], [3.58, 3.911, 13.838], [3.484, 6.316, 11.848], [7.755, 5.676, 12.157], [4.356, 9.417, 11.677], [2.225, 4.914, 17.516], [3.465, 7.452, 14.124], [1.458, 8.36, 12.045], [6.0, 1.08, 15.545], [3.283, 8.182, 12.381]]}, "run_times": ["melt and quench of 2 cells with the learned potential PET-MAD, 64 runs (154 atoms): 1,950 to 4,652 s each on 4 vCPUs (AMD EPYC, Intel Xeon).", "r²SCAN relaxation, 128 runs (154 atoms): 86 to 663 s each on 16 vCPUs (AMD EPYC, Intel Xeon).", "HSE06 single point, 4 runs (154 atoms): 330 to 685 s each on 16 vCPUs (AMD EPYC, Intel Xeon)."]}